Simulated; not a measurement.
{"formula": "CsAgRhF6", "space_group": "P312", "property": "band gap", "method": {"name": "HSE06, without phonons or spin–orbit coupling", "program": "our DFT code", "known_error": "In our one test on a magnet of a 4d or 5d metal HSE06's gap was about 2 eV wider than the measured one, and in 44 magnetic insulators of 3d metals it missed by 0.7 eV on average."}, "notes": ["Whether the gap is direct is judged in the zone of the magnetic cell, which is twice as large as the crystal's primitive cell and folds its bands.", "An atomic sphere holds only a third to three quarters of a 4d or 5d ion's spin.", "The remaining notes are on the crystal's structure and ground state.", "r²SCAN can choose the wrong magnetic order, or give one to a crystal that really has none."], "caution": "The crystal's structure or ground state is in some doubt; see the notes after the results.", "structure": {"cell": {"a": 5.955, "c": 6.086}, "sites": [["Cs", "1a", 0, 0, 0], ["Ag", "1d", "1/3", "2/3", 0.5], ["Rh", "1f", "2/3", "1/3", 0.5], ["F", "6l", 0.4044, 0.0599, 0.6773]], "relaxed_in": "r²SCAN", "starting_structure": "a calculated one from the Alexandria database"}, "values": {"band_gap_eV": 1.61, "gap_type": "indirect", "least_direct_gap_eV": 1.65, "sizes_of_the_largest_moments_within_atomic_spheres_μB": {"Rh": 0.62}}, "ground_state": {"method": "r²SCAN", "program": "our DFT code", "energy_above_hull_meV_per_atom": 33, "band_gap_eV": 0.24, "magnetic_order": "antiferromagnetic", "kind_of_order_is_decided_in_this_method": false}, "repeats": [{"of": "relaxation and ground state", "report": ["VASP relaxed CsAgRhF₆ again in r²SCAN, from our DFT code's structure but with its own starting spins, with VASP's own PAW files and energies of the elements. Our DFT code's values are in brackets.", "It has space group C2, where our DFT code's has space group P312.", "Formation energy: −1.989 eV per atom (−1.976).", "Volume: 20.65 Å³ per atom (20.77).", "Gap in HSE06: 1.74 eV (1.61).", "Gap in r²SCAN: 0.34 eV (0.24).", "Net moment: 1.00 μB per formula unit (0.00).", "Largest site moment: 0.51 μB (0.51).", "Magnetism: ferromagnetic, with a net moment of 1.00 μB per formula unit (μ₀M = 0.063 T). The moments within atomic spheres, whose radii are about 0.4 of each atom's shortest bond and so grow with it, are Ag 0.09, Rh 0.51, F1 0.06, F2 0.07 μB.", "This is the lowest state found from nine collinear starts. On the structure to which parallel spins first relaxed, rougher runs with fewer k-points give the states these energies in meV per Rh, by the share of Rh–Rh pairs that are opposed: none at 5.94 Å and all at 6.10 Å, −62; 2/3 at 5.94 Å and none at 6.10 Å, −58; 2/3 at 5.94 Å and all at 6.10 Å, −38; parallel, 0. With each relaxed and with the full k-points, the best other state (2/3 at 5.94 Å and none at 6.10 Å) lies 5.9 meV per Rh higher. The list leaves out further states, from −46 up. In the list, the state at 0 is a metal.", "Parallel spins gain 25 meV per Rh by a distortion that changes the crystal's symmetry, to which an opposed order led, and the comparison allows for that.", "The list's differences are far larger than the final runs', so its states probably have other fillings of the orbitals, and those differences aren't couplings of the spins."], "run_times": {"this_calculation": ["The learned potential PET-OMat, finite-difference Hessian to precondition DFT's relaxation, 6 runs: from 6 s to 14 s (both of those: 18 atoms) on 4 vCPUs (AMD EPYC), summing to 64 s."]}}, {"of": "a hybrid functional", "report": ["VASP repeated HSE06 on the ground state's structure, at the same band edges, and found a gap of 1.63 eV. It ran on a coarse k-mesh. Its gap is corrected by the change in our DFT code's from that mesh to a finer one, which is −0.01 eV and is included in that figure.", "Moments in HSE06: Rh 0.62 (0.51 before) μB, with a net moment of 0.00 μB per formula unit."], "run_times": {"this_calculation": ["Our DFT code, HSE06 single point with band energies (18 atoms, 3 k-points, bands at 2 k-points, spin-polarised): 20 s on 16 vCPUs (Intel Xeon)."]}}], "notes_on_the_results": {"notes": ["The remaining notes are on the crystal's structure and ground state.", "Another structure of this formula, one built by analogy with a form of CsAgGaF₆, in space group Pnma, lies 29 meV per atom below the crystal.", "The magnetic order is undecided, since the states that were compared may fill their orbitals differently.", "In its magnetic order, a distortion strains the crystal by up to 0.6% and shifts atoms by up to 0.02 Å, which is averaged out in the structure that is given.", "The ground state leaves out spin–orbit coupling, which is strong on Rh, and can change or remove the moments, and with them the order and any gap."]}, "run_times": {"this_property": ["Our DFT code, HSE06 single point with band energies, 2 runs (18 atoms, 24 k-points, spin-polarised): 1.8 min (bands at 3 k-points) and 2.5 min (bands at 5 k-points) on 16 vCPUs (Intel Xeon)."]}}